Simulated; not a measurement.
{"formula": "Na2Mn3Cl8", "space_group": "C2/m", "property": "magnetic ground state among collinear orders", "method": {"name": "r²SCAN+U (U = 1.7 eV on Mn)", "program": "dft", "known_error": "On oxides and halides with a U in our tests, it told rightly whether a magnet has a net moment or is an antiferromagnet in 158 of 184, missed measured ordered moments by 0.3 μB on average, and gave an order to 10 of 11 that really have none. Its competing phases and elements may have used any of our builds. Put on one zero, their energies agreed within 0.13 meV per atom in nine of ten, but about one magnetic run in fifty ended in another state."}, "notes": ["The moments are spins alone, and a site's is that within a sphere whose radius is about 0.4 of its atom's shortest bond.", "A label such as Mn1 counts that element's sites, in the structure's order.", "In our tests on five chlorides and bromides, the gap in r²SCAN with a U was up to 1.5 eV too narrow."], "caution": "Some of these results are doubtful; see the notes after them.", "values": {"magnetic_order": "antiferromagnetic", "kind_of_order_is_decided_in_this_method": true, "net_moment_μB_per_formula_unit": 0.0, "site_moments_μB": {"Mn1": [4.5, -4.5], "Mn2": [4.48, -4.48], "Cl1": [0.07, -0.07], "Cl3": [0.05, -0.05]}, "list_of_orders": [{"order": "the ground state's order (spins opposed in all of the Mn2–Mn2 pairs at 3.59 Å, none of the Mn1–Mn2 pairs at 3.77 Å, half at 6.87 Å and half of the Mn2–Mn2 pairs at 6.88 Å)", "energy_meV_per_magnetic_atom": -1.2}, {"order": "spins opposed in none of the Mn2–Mn2 pairs at 3.59 Å, none of the Mn1–Mn2 pairs at 3.77 Å, all at 6.87 Å and all of the Mn2–Mn2 pairs at 6.88 Å", "energy_meV_per_magnetic_atom": -0.4}, {"order": "parallel spins", "energy_meV_per_magnetic_atom": 0}]}, "structure": {"cell": {"a": 13.761, "b": 7.509, "c": 6.434, "beta": 108.05}, "sites": [["Na", "4i", 0.2668, 0, 0.8451], ["Mn", "2a", 0, 0, 0], ["Mn", "4h", 0, 0.2612, 0.5], ["Cl", "4i", 0.1066, 0, 0.4063], ["Cl", "4i", 0.3881, 0, 0.5707], ["Cl", "8j", 0.1104, 0.2328, 0.8974]], "relaxed_in": "r²SCAN+U (U = 1.7 eV on Mn)", "starting_structure": "a calculated one from the Alexandria database"}, "ground_state": {"method": "r²SCAN+U", "program": "dft", "energy_above_hull_meV_per_atom": 6}, "notes_on_the_results": {"notes": ["By their coarse meshes of k-points, the list's energies can be several meV off.", "Spins are opposed in all of the Mn2–Mn2 pairs at 3.59 Å and in none of the Mn1–Mn2 pairs at 3.77 Å. The spins form (110) layers 1.7 to 3.1 Å apart, three up and three down.", "This is the lowest state found from 13 collinear starts. The list's distances and energies, per Mn, are from rougher runs with fewer k-points, on the structure relaxed from parallel spins. With the full k-points, and relaxed only where that promised a gain, this state lies 1.2 meV per Mn below parallel spins. Relaxing this order promised next to no gain, so its structure is the one to which the parallel start relaxed. The list leaves out further states, from +0.7 up."]}}